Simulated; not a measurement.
{"formula": "CsNa(SH)2", "space_group": "I4/m", "property": "effective masses", "method": {"name": "r²SCAN without spin–orbit coupling or phonons, as the bare bands' conductivity masses, averaged over each edge's carriers at 300 K", "program": "The DFT code and BoltzTraP2 26.3.1", "known_error": "In our tests against HSE06 with spin–orbit coupling, r²SCAN's mean masses were 8% off for the electrons of 12 semiconductors and 13% off for the holes of nine, which were mostly too light."}, "notes": ["A carrier's mass is the harmonic mean over directions.", "The distance to the next band is the least at one k-point, among the states within 0.1 eV of the edge.", "Coordinates of k are in the reciprocal axes of the conventional cell.", "The remaining notes are on the crystal's structure and ground state.", "The gap in r²SCAN is typically 20 to 30% too narrow, by our tests."], "values": {"electron_mass_mₑ": 0.41, "electron_masses_by_direction_mₑ": {"in the ab plane": 0.41, "along c": 0.4}, "electron_density_of_states_mass_mₑ": 0.4, "effective_density_of_conduction_states_at_300_K_per_cm3": 6.3e+18, "conduction_bottom_at": "Γ", "distance_to_the_next_conduction_band_eV": 1.08, "hole_mass_mₑ": 2.8, "hole_masses_by_direction_mₑ": {"in the ab plane": 2.0, "along c": 12}, "hole_density_of_states_mass_mₑ": 3.2, "effective_density_of_valence_states_at_300_K_per_cm3": 1.5e+20, "valence_top_at": "zone-boundary point k = (0, 0, 1)", "distance_to_the_next_valence_band_eV": 0.24}, "structure": {"cell": {"a": 8.157, "c": 8.448}, "sites": [["Cs", "4e", 0, 0, 0.2404], ["Na", "4d", 0, 0.5, 0.25], ["H", "8h", 0.2614, 0.2986, 0], ["S", "8h", 0.1576, 0.6526, 0]], "relaxed_in": "r²SCAN", "starting_structure": "a calculated one, made by putting other elements into a structure from the Materials Project or the Crystallography Open Database and relaxing it with the learned potential PET-OMat"}, "ground_state": {"method": "r²SCAN", "program": "dft", "energy_above_hull_meV_per_atom": 13, "magnetic_order": "none"}, "run_times": {"this_property": ["r²SCAN single point with band energies, 2 runs (12 atoms, 32 k-points): 8 s (bands at 30 k-points) and 19 s (bands at 32 k-points) on 4 vCPUs (Intel Xeon).", "r²SCAN single point with band energies, 4 runs (12 atoms, 32 k-points): from 8 s (bands at 125 k-points) to 13 s (bands at 320 k-points) on 16 vCPUs (Intel Xeon), summing to 45 s.", "BoltzTraP2, band interpolation and Boltzmann transport (12 atoms, 6 bands, 360 irreducible k-points): 11 s on 4 vCPUs (AMD EPYC).", "Together these used 15 vCPU-minutes."]}}